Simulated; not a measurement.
{"formula": "Se2O5", "space_group": "P2_1/c", "property": "pair of antisites", "of": {"defect": "O and Se on each other's sites", "ends_as": "another defect, in which an exchanged atom lies far from the site that it was given", "charge": 0}, "method": {"name": "r²SCAN+rVV10 supercell, relaxed in a fixed cell", "program": "dft", "known_error": "It wasn't checked against measurement; in seven tests a larger cell changed it by up to 0.34 eV, and may change it by more where the two atoms aren't neighbours or leave their sites."}, "notes": ["Those differ slightly, which adds to the error of any difference between the runs, and can by itself fail a check.", "Two nearby atoms of unlike elements, from among O and Se, were exchanged in a supercell of 112 atoms that repeats every 11.4 Å, and all atoms were relaxed in the fixed cell.", "Only the neutral defect was calculated, though in a crystal with a gap a charged one may cost less.", "An element's sites are numbered in the order in which the structure lists them.", "The remaining notes are on the crystal's structure and ground state.", "The gap in r²SCAN+rVV10 is typically 20 to 30% too narrow, by our tests."], "caution": "Some of these results are doubtful; see the notes after them.", "values": {"energy_to_exchange_two_nearby_atoms_eV": 3.43}, "structure": {"cell": {"a": 4.494, "b": 6.956, "c": 13.59, "beta": 92.37}, "sites": [["Se", "4e", 0.0015, 0.2033, 0.1291], ["Se", "4e", 0.1483, 0.2483, 0.8618], ["O", "4e", 0.2082, 0.6098, 0.8777], ["O", "4e", 0.2073, 0.154, 0.0384], ["O", "4e", 0.2062, 0.7567, 0.6408], ["O", "4e", 0.2332, 0.5167, 0.3446], ["O", "4e", 0.2476, 0.2103, 0.2294]], "relaxed_in": "r²SCAN+rVV10", "starting_structure": "a measured one from the Crystallography Open Database"}, "ground_state": {"method": "r²SCAN+rVV10", "program": "dft", "energy_above_hull_meV_per_atom": 81, "magnetic_order": "none"}, "notes_on_the_results": {"notes": ["The cheapest pair that stays exchanged is O4–Se1 (1.72 Å), whose exchange takes 3.43 eV.", "The exchanged Se ends 1.0 Å and the exchanged O ends 1.5 Å from the site that it was given, so the energy is that of what the swap turns into, and not of a plain pair of antisites. The distances that shorten by 0.4 Å or more, to under 3.6 Å, are 1 O–Se from 2.70 to 1.69 Å, 1 O–Se from 2.64 to 1.83 Å, 1 O–Se from 2.49 to 1.95 Å, 1 Se–Se from 3.62 to 3.11 Å, 1 O–Se from 3.73 to 2.64 Å, 1 O–Se from 3.83 to 3.17 Å and 12 more, which may include new bonds. Besides, 3 O and 1 Se move by 0.7 to 1.5 Å.", "The crystal's gap in r²SCAN+rVV10 is 3.65 eV, and the swap leaves 4.0 electrons in it, about 0.8 eV above the valence band, and 2.0 empty states in it, about 3.3 eV above the valence band.", "A learned potential (PET-OMat) finds the crystal itself ready to distort, which may be its own error, so DFT started from the undistorted crystal. Other minima weren't looked for, and one may be lower. Also relaxed: O5–Se2 (4.32 Å), 1.36 eV higher; O5–Se2 (3.83 Å), 1.39 eV higher; O4–Se2 (3.62 Å), 1.52 eV higher; O5–Se2 (4.37 Å), 1.72 eV higher; O3–Se1 (3.31 Å), 2.14 eV higher; O1–Se2 (4.07 Å), 2.45 eV higher; O5–Se1 (4.19 Å), 2.50 eV higher; O2–Se2 (3.52 Å), 2.54 eV higher; O2–Se1 (3.47 Å), 2.82 eV higher; O1–Se1 (4.09 Å), 3.85 eV higher. O1–Se1 (1.61 Å), O5–Se1 (1.72 Å), O3–Se2 (1.59 Å), O2–Se2 (2.49 Å), O2–Se1 (1.61 Å), O4–Se2 (1.90 Å), O5–Se2 (1.89 Å), O1–Se2 (2.54 Å), O3–Se1 (3.77 Å), O3–Se1 (3.33 Å), O5–Se1 (3.70 Å), O5–Se1 (4.11 Å), O1–Se1 (3.79 Å), O1–Se2 (3.70 Å), O5–Se2 (4.40 Å), O2–Se1 (3.74 Å) and O3–Se2 (2.90 Å) don't count, since on relaxing one of the two atoms goes back to its own site, or to another site of its element, or a like atom takes the site that it left. O5–Se2 (4.32 Å), which is much dearer, fails a check, so its own energy is unsure. Of the 61 atoms over 5.0 Å away, it moves 6 by more than the 0.5 Å that is allowed. The largest such move is O's 0.95 Å, so the supercell may be too small for it, or the crystal unstable. The relaxation kept any symmetry that the pair has, which may be all that stops its atoms from going back.", "The remaining notes are on the crystal's structure and ground state.", "Learned potentials relaxed some other structures of this formula and put them higher, and DFT didn't calculate them, so one may still be lower."]}, "run_times": {"this_property": ["The learned potential PET-OMat, relaxations of a supercell with an antisite pair, 2 runs (112 atoms): 2.0 min (12 defect positions) and 3.8 min (16 defect positions) on 16 vCPUs (Intel Xeon).", "r²SCAN+rVV10 relaxation in a fixed cell, 40 runs (112 atoms, 4 k-points): from 72 s (8 steps) to 11 min (spin-polarised, 38 steps) on 16 vCPUs (AMD EPYC), summing to 3.1 h.", "r²SCAN+rVV10 single point, 59 runs: from 7 s (28 atoms, 32 k-points) to 3.4 min (112 atoms, 4 k-points, spin-polarised) on 16 vCPUs (AMD EPYC), summing to 72 min.", "r²SCAN+rVV10 single point (28 atoms, 16 k-points): 12 s on 4 vCPUs (Intel Xeon 6975P-C).", "r²SCAN+rVV10 relaxation in a fixed cell, unconverged, 3 runs (112 atoms, 4 k-points): from 8.5 min (60 steps) to 9.1 min (61 steps) on 16 vCPUs (AMD EPYC), summing to 26 min.", "r²SCAN+rVV10 single point, 2 runs (112 atoms, 4 k-points, spin-polarised): 4.2 to 9.1 min each on 16 vCPUs (AMD EPYC).", "Together these used 81 vCPU-hours.", "Its runs, timed or not, include those on the perfect crystal."]}}